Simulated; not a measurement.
{"formula": "BiVO4", "space_group": "Pbcn", "property": "thermal expansion", "method": {"name": "the quasi-harmonic approximation to first order (Grüneisen's relation), by finite displacements in r²SCAN", "program": "The DFT code for the forces and stresses, with our own scripts for the phonons and their sums", "known_error": "In our test of r²SCAN on 31 insulators without moments, mostly simple and all bonded in three dimensions, which left out unsettled results, the mean coefficient near 300 K was typically 9% from the measured one, and nine in ten were within 20%."}, "notes": ["Wavevectors q are in the reciprocal axes of the conventional cell.", "The vibrations are calculated without spin–orbit coupling, which can shift them with such heavy atoms.", "The remaining notes are on the crystal's structure and ground state.", "A real form can lie above another if it is made at high pressure or temperature. DFT can also misrank two forms, as r²SCAN puts rutile above anatase, and hcp Co above bcc.", "With spin–orbit coupling a gap in r²SCAN is usually too narrow, so it needn't be nearer the real one than the gap without."], "caution": "Some of these results are doubtful; see the notes after them.", "values": {"mean_linear_expansion_at_300_K_1e-6_per_K": null}, "structure": {"cell": {"a": 5.023, "b": 11.979, "c": 5.307}, "sites": [["Bi", "4c", 0, 0.1148, 0.25], ["V", "4c", 0, 0.3935, 0.25], ["O", "8d", 0.1467, 0.3076, 0.0436], ["O", "8d", 0.2442, 0.0343, 0.9154]], "relaxed_in": "r²SCAN", "starting_structure": "a measured one from the Crystallography Open Database"}, "ground_state": {"method": "r²SCAN", "program": "dft", "energy_above_hull_meV_per_atom": 8, "magnetic_order": "none"}, "notes_on_the_results": {"notes": ["The expansion isn't settled, since at the wavevectors that were sampled some modes change so steeply with strain that by 300 K the terms which this first-order theory leaves out are large. The mode most at fault lies at 15 cm⁻¹, with 82% of its kinetic energy on Bi, and has a Grüneisen parameter of 22.1. Taken at face value it gives a mean linear coefficient of 15.2 × 10⁻⁶/K. The numbers that follow may be far off, and aren't counted as results. The phonons are frozen waves at 2 special wavevectors, in supercells of up to 48 atoms, with the crystal pulled and pushed by up to 0.8%. The wavevectors were chosen by the learned potentials PET-OMAD and PET-MAD, which give 10.6 and 10.5 × 10⁻⁶/K for the mean coefficient at 300 K, on structures that the potentials relaxed and DFT didn't.", "At 300 K the mean linear coefficient is 15.2 × 10⁻⁶/K: 10.1 along a, 20.3 along b and 15.3 along c. The mean coefficient is 12.0 at 100 K, 14.3 at 200 K, 15.7 at 400 K, 15.9 at 500 K and 16.1 at 700 K. By 1000 K its length along an axis has changed by over 1.7%, beyond which this first-order theory isn't trusted. At face value, and if the crystal stays solid, it gives 16.2 at 1000 K, 16.3 at 1300 K and an average of 16.0 from 300 to 1000 K, which isn't counted as a result. The modes and the stiffness are kept as at 0 K, so above 300 K a real crystal's coefficient usually rises further than these do.", "At 300 K the coefficient is the mean Grüneisen parameter, 1.61, times the heat capacity, 2.38 J/(K cm³), over three times the bulk modulus, 83.9 GPa by Reuss's bound, all at the volume that zero-point motion gives at 0 K. The first two multiply to the thermal pressure coefficient, by which the pressure rises at fixed volume: 3.83 MPa/K. The full quasi-harmonic approximation, which lets the crystal soften as it swells, gives 24.7 × 10⁻⁶/K, which differs by over 15%, and so isn't counted as a result. In our test on alkali halides it was 30 to 60% above measurement in PBEsol, and 10 to 25% in r²SCAN, while the first-order value was within 10% in both. Here the full approximation takes each frequency as a straight line in the strain. In our test on seven cubic crystals, a fifth to a third of its rise over the first-order value came from that simplification.", "The lowest third of the modes, at 102 cm⁻¹ on average and with 47% of their kinetic energy on Bi, have a Grüneisen parameter of 2.82, and add 11.3 × 10⁻⁶/K to the mean coefficient. For the middle third (286 cm⁻¹, 83% on O) those are 0.82 and 2.9, and for the highest (660 cm⁻¹, 81% on O) 0.53 and 1.0. Each parameter may be off by 0.4 or more. Modes with a negative Grüneisen parameter cancel 4% of what the rest adds.", "If the cell were held, the thermal pressure would grow by 4.04 along a, 4.25 along b and 3.42 along c, in MPa/K. The compliances that turn that into strain, at the volume of 0 K, are S₁₁ = 8.46, S₂₂ = 9.05, S₃₃ = 10.4, S₁₂ = −3.04, S₁₃ = −3.25 and S₂₃ = −1.72 per TPa.", "Zero-point motion changes the static crystal's volume by +0.48%, and warming to 300 K by a further +1.10%, which makes 13.52 Å³ per atom. That takes the bulk modulus from the static crystal's 87.5 GPa to 75.5. The heat capacity at 300 K is 19.2 J/(K·mol of atoms) at constant volume, and 19.6 at constant pressure.", "The calculated modes' frequencies follow, in cm⁻¹ at the volume of 0 K, with each one's Grüneisen parameter under an even pressure in brackets. At q = (0, 1/2, 0), which stands for 50.0% of the zone: 2 × 16 (21), 2 × 24 (3.81), 2 × 57 (5.19), 2 × 59 (3.64), 2 × 65 (0.12), 2 × 84 (8.03), 2 × 107 (2.08), 2 × 109 (−0.46), 2 × 129 (−1.37), 2 × 147 (1.74), 2 × 161 (−0.60), 2 × 181 (0.47), 2 × 183 (2.27), 2 × 186 (0.93), 2 × 198 (1.02), 2 × 208 (1.25), 2 × 230 (0.62), 2 × 277 (0.59), 2 × 298 (1.68), 2 × 311 (0.15), 2 × 353 (0.36), 2 × 359 (0.54), 2 × 379 (0.01), 2 × 392 (0.20), 2 × 405 (0.54), 2 × 414 (0.88), 2 × 425 (1.00), 2 × 480 (0.37), 2 × 632 (1.44), 2 × 677 (1.23), 2 × 729 (0.87), 2 × 764 (0.84), 2 × 803 (−0.60), 2 × 821 (−0.60), 2 × 890 (−0.35), 2 × 901 (−0.32). At q = (0, 1/2, 1/2), which stands for 50.0% of the zone: 4 × 49 (5.27), 4 × 69 (1.94), 4 × 101 (2.95), 4 × 119 (0.39), 4 × 146 (0.00), 4 × 165 (0.74), 4 × 200 (0.39), 4 × 235 (2.15), 4 × 244 (0.82), 4 × 320 (0.74), 4 × 362 (0.11), 4 × 382 (0.53), 4 × 398 (0.65), 4 × 420 (0.28), 4 × 668 (1.12), 4 × 719 (0.81), 4 × 857 (−0.34), 4 × 892 (−0.32).", "In DFT the crystal has no imaginary mode at the wavevectors that were calculated for these numbers, near the volume that zero-point motion gives it. It is stable throughout the zone in the learned potentials PET-OMAD, PET-MAD and PET-OMat, on structures that the potentials relaxed and DFT didn't. Left out are defects, melting and other changes of phase, and any anharmonicity beyond the modes' shift with strain.", "A separate calculation of its harmonic spectrum, by frozen waves, found no imaginary mode at its own wavevectors.", "The remaining notes are on the crystal's structure and ground state.", "The crystal lies 8 meV per atom above another structure of this formula, one from the Materials Project in space group I4_1/a.", "Without spin–orbit coupling, a wide gap in r²SCAN of an oxide of Bi is typically within about 10% of the measured edge of absorption."]}, "run_times": {"this_property": ["The learned potential PET-OMAD, relaxation, and quasi-harmonic phonons in supercells (24-atom unit cell): 8.1 min on 4 vCPUs (AMD EPYC).", "The learned potential PET-MAD, relaxation, and quasi-harmonic phonons in supercells (24-atom unit cell): 11 min on 4 vCPUs (AMD EPYC).", "The learned potential PET-OMat, relaxation, and quasi-harmonic phonons in supercells (24-atom unit cell): 7.9 min on 4 vCPUs (AMD EPYC).", "r²SCAN single point, 32 runs (24 atoms, 72 k-points): 26 to 31 s each on 4 vCPUs (Intel Xeon), summing to 15 min.", "r²SCAN single point, 114 runs (48 atoms, 24 k-points): 24 to 71 s each on 16 vCPUs, summing to 80 min.", "Together these used 24 vCPU-hours."]}}